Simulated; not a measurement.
{"formula": "CuGaO2", "space_group": "R-3m", "property": "relaxed structure and ground state", "method": {"name": "MS2", "program": "VASP 6.6.1", "in_general": "The crystal is relaxed with density functional theory in VASP, a plane-wave PAW code, using MS2, a meta-GGA functional, with spin. DFT starts from a learned potential's guess (PET-MAD or PET-OMat) where that lies near the starting structure, and from the starting structure too where the guess goes far. A few collinear magnetic orders are tried wherever a moment survives, and the relaxation keeps the starting symmetry unless such an order lowers it. All this is at 0 K, for perfectly ordered crystals, without zero-point energy, spin–orbit coupling, a Hubbard U or long-range dispersion forces. VASP gives the energies, forces and stresses, and our own optimiser moves the atoms and the cell, with the stress corrected for the finite cutoff. In our tests, runs on one structure settled in states up to 0.17 eV per atom apart, and volumes were up to 8% too small."}, "structure": {"cell": {"a": 2.971, "c": 17.158}, "sites": [["Cu", "3a", 0, 0, 0], ["Ga", "3b", 0, 0, 0.5], ["O", "6c", 0, 0, 0.1079]], "relaxed_in": "MS2", "starting_structure": "a calculated one from the Materials Project", "before_relaxation": {"space_group": "R-3m", "cell": {"a": 2.971, "c": 17.187}, "sites": [["Cu", "3a", 0, 0, 0], ["Ga", "3b", 0, 0, 0.5], ["O", "6c", 0, 0, 0.1078]]}}, "values": {"volume_Å3_per_atom": 10.93, "density_g_per_cm3": 6.28, "formation_energy_eV_per_atom": -1.332, "band_gap_eV": 0.86, "least_direct_gap_eV": 2.05, "magnetic_order": "none"}, "notes_on_the_results": {"notes": ["Relaxed CuGaO₂: space group R-3m, 4 atoms in the primitive cell, 10.93 Å³ per atom, 6.28 g/cm³", "Neighbours: Cu has 2 O at 1.85 Å (180° apart). Ga has 6 O at 1.99 Å [GaO₆ octahedron, angles 83 to 97°]. O has 1 Cu at 1.85 Å and 3 Ga at 1.99 Å. The shortest Cu–Cu distance is 2.97 Å, Ga–Ga 2.97 Å and Cu–Ga 3.33 Å.", "Formation energy: −1.332 eV per atom, from fcc Cu (space group Fm-3m), α-Ga (space group Cmce) and O₂ molecules.", "Magnetism: no moments. No lower state came from starting with parallel or opposed spins.", "Band gap (MS2): 0.86 eV, indirect, from a point near k = (0.2, 0.4, 1) to Γ. The least direct gap is 2.05 eV, at Γ. Here k is in the reciprocal axes of the conventional cell."]}, "run_times": {"this_calculation": ["The learned potential PET-MAD, first guess at the structure, which DFT may not use (4 atoms): 10 s on 4 vCPUs (AMD EPYC).", "VASP, MS2 single point, 5 runs: from 44 s (4 atoms, 256 k-points, light settings) to 3.6 min (8 atoms, 128 k-points, spin-polarised, light settings) on 4 vCPUs (AMD EPYC), summing to 8.9 min.", "The learned potential PET-OMat, finite-difference Hessian to precondition DFT's relaxation (4 atoms): 11 s on 4 vCPUs (AMD EPYC).", "VASP, MS2 relaxation (4 atoms, 256 k-points, 3 steps): 2.6 min on 4 vCPUs (AMD EPYC).", "VASP, MS2 single point with band energies (4 atoms, 500 k-points, bands at 341 k-points): 4.4 min on 4 vCPUs (AMD EPYC).", "Together these used 65 vCPU-minutes."]}}